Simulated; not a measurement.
{"formula": "LaNi4Sn2", "space_group": "I4/mcm", "property": "optical response and colour of a metal", "method": {"name": "r²SCAN", "program": "dft", "known_error": "In our tests on 21 metals, its reflectance near 633 nm missed the measured one by 4 percentage points in the median, but by 19 to 28 in copper, TiN and AuAl₂, and in an earlier test by 38 in VN."}, "notes": ["The spectrum is that of independent particles, without local fields or spin–orbit coupling. The free electrons' damping isn't calculated, but taken as 0.1 eV. The transitions between bands are smeared by 0.1 eV, and their lifetimes, which would smooth peaks and dips, are left out.", "A reflectance is a flat surface's at normal incidence, and the colour is that of its mirror reflection in daylight. They and ε are means over polarisations. The film is free-standing and has that mean ε, and the sunlight is AM1.5G. The sphere is far smaller than the wavelength, and a value for a range is a mean over photon energy.", "r²SCAN misplaces the f levels of La, so the transitions from or to them are unreliable.", "The lowest plasmon is taken as the first energy at which ε₁ rises through zero with an ε₂ under 2, or under 5 if that zero is sharp. The strongest peak of energy loss can lie far higher. Over 8 eV ε₁ often grazes zero, so the plasmon can be many eV wide, and another zero could have counted. Its energy hasn't been tested against measurement."], "values": {"unscreened_plasma_energy_of_free_electrons_eV": 3.14, "least_unscreened_plasma_energy_over_polarisations_eV": 2.82, "polarisation_of_plasmon_and_onset": "along c", "lowest_plasmon_eV": 13.49, "interband_onset_eV": null, "reflectance_percent": {"450 nm": 48, "550 nm": 45, "633 nm": 49, "650 nm": 50}, "permittivity_at_633_nm": {"ε1": 0.18, "ε2": 15}, "interband_ε2": {"0.5 eV": 57, "0.75 eV": 36, "1 eV": 26, "1.25 eV": 25, "1.5 eV": 22, "2 eV": 14, "3 eV": 12, "5 eV": 8.5}, "colour_CIELAB": {"L*": 73, "a*": 3, "b*": -2, "C*": 4}, "sunlight_absorbed_by_an_opaque_piece_percent": 46, "daylight_through_a_10_nm_film_percent": 31, "width_of_hyperbolic_range_eV": 0.0, "absorption_of_a_small_sphere_in_water_um2_per_um3": {"400 to 700 nm": 16, "700 to 1350 nm": 6.1}, "mean_interband_ε2_from_800_to_2500_nm": 31}, "structure": {"cell": {"a": 7.711, "c": 7.883}, "sites": [["La", "4a", 0, 0, 0.25], ["Ni", "16l", 0.1341, 0.6341, 0.1615], ["Sn", "8h", 0.338, 0.838, 0]], "relaxed_in": "r²SCAN", "starting_structure": "a calculated one from the Materials Project"}, "ground_state": {"method": "r²SCAN", "program": "dft", "energy_above_hull_meV_per_atom": 8, "magnetic_order": "none"}, "notes_on_the_results": {"notes": ["The free electrons' plasma energy is 3.14 eV (2.8 across c and 3.7 along c). The plasmon is given for light polarised along c, where the crystal conducts best. That polarisation's ε₁ first rises through zero at 1.25 eV, but with an ε₂ of 15 that is too damped to count as a plasmon. The lowest zero that is sharp, or has little loss, is the plasmon at 13.49 eV.", "For light polarised along c, the ε₂ of the transitions between bands is already over 1 at 0.3 eV, the lowest energy that is looked at, so no onset is given. A clear window, in which it stays under 1 just above the plasmon, is looked for only where the plasmon lies under 5 eV.", "At 633 nm, by axis, ε is −1.1 + 15i across c and 2.8 + 15i along c. Depending on the polarisation, it reflects 50% across c and 46% along c, a contrast of 4 points.", "The absorption of a small sphere of it in water has no strong, clear peak between 0.5 and 5 eV, but rises to 58 μm² per μm³ by 5 eV. The sphere's plasmon needs ε₁ near −3.5 and a small ε₂.", "From 1.25 eV to 2.05 eV, ε₁ is negative for one polarisation and positive for another, and that is the widest of several such stretches. But to count as hyperbolic it has to be larger in size than ε₂ in both, and no such range is 0.05 eV wide. Within that stretch it comes nearest at 1.65 eV, where ε is −3.5 + 21i across c and 3.5 + 22i along c."]}, "run_times": {"this_property": ["r²SCAN single point with independent-particle optics (14 atoms, 256 k-points, 247 bands, k·p interpolation between the k-points): 3.0 min on 4 vCPUs (AMD EPYC)."]}}